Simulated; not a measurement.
{"material": "amorphous B₅₃Al₃₅Zn₁₂ oxide", "family": "silicate glasses and oxynitrides", "design": {"base": "B", "second": "Al", "second_percent": 35, "third": "Zn", "third_percent": 12, "fourth": null, "fourth_percent": 0, "nitrogen": 0}, "nominal_atomic_percent": {"Al": 14.34, "B": 21.72, "O": 59.02, "Zn": 4.92}, "method": "One cell of this glass, which learned potentials quenched from the melt and DFT then relaxed. One cell's values scatter about the glass's. Springs kept the hot anions from pairing. So fast a quench leaves more disorder than a real glass has, and the composition may really crystallise or unmix. VASP then calculated the cells in r²SCAN+rVV10 at one k-point, without spin. A cell counts as relaxed if no force is over 0.15 eV/Å. A learned potential proposes how the ions follow a strain or a field, and directions in which it slides are pinned. That can leave one cell's modulus a fifth too high. The moduli are Voigt's averages, an upper bound. Neighbours are counted within 1.32 times the cation's usual distance to its three nearest anions, and their means are over the cations. The mean bond length averages each kind of bond's median. The formation energy is from the elements' crystals and molecules, whose runs had their own cutoff and k-meshes, with no correction. The electrons' responses are plain r²SCAN's. The spectrum is of independent electrons on a finer mesh, with the empty bands raised by HSE06's shift. Tauc's line is fitted where α is 30,000 to 200,000 per cm, and no gap is given where it ends well below the cells' lowest transitions. The index is at 633 nm, from ε∞ in a finite field, with that spectrum's dispersion.", "check_against_measurements": {"summary": "Against measurements on dense films and bulk glasses of oxides and oxynitrides, this method's mean error, and its root-mean-square error in a change, were: density 1% low and 5% (45 cases); Young's modulus 18% low and 21% (29 cases); index 1% high and 3% (34 cases); dielectric constant κ 3% low and 37% (76 cases); Tauc gap 13% low and 23% (31 cases, and 1 with no value). Over amorphous materials of all sorts, they were 1% high and 2% for 50 bond lengths, and 1% high and 13% for 53 coordination numbers. No formation energy or thermal conductivity was compared.", "properties": {"density": {"bar": "met", "least_change_taken_as_resolved": "12%"}, "Young's modulus": {"bar": "missed, with an error in a change of 21% (23% among films), against a bar of 11% and 64% for predicting no change", "least_change_taken_as_resolved": "26%"}, "refractive index": {"bar": "missed, with an error in a change of 4.1% among films, against a bar of 3.5% and 19% for predicting no change", "least_change_taken_as_resolved": "7%"}, "dielectric constant κ": {"bar": "missed, with an error in a change of 37% (45% among films), against a bar of 15% and 90% for predicting no change", "least_change_taken_as_resolved": "57%"}, "Tauc gap": {"bar": "missed, with an error in a change of 23%, against a bar of 9% and 39% for predicting no change", "least_change_taken_as_resolved": "26%"}, "mean bond length": {"bar": "missed, with an error in a change of 2.7% among films, against a bar of 2% and 22% for predicting no change", "least_change_taken_as_resolved": "4%"}, "mean coordination number": {"bar": "missed, with an error in a change of 13% (15% among films), against a bar of 10% and 69% for predicting no change", "least_change_taken_as_resolved": "17%"}}}, "atoms_in_the_cell": {"Al": 15, "B": 21, "O": 59, "Zn": 5}, "density_g_per_cm3": 2.84, "youngs_modulus_gpa": 69.954, "mean_coordination": 3.707, "mean_bond_length_angstrom": 1.642, "formation_energy_ev_per_atom": -2.691, "bulk_modulus_gpa": 76.451, "shear_modulus_gpa": 25.957, "failures": [], "structure_from_the_learned_potential": {"cubic_cell_side_angstrom": 10.33, "positions_angstrom": {"Al": [[10.299, 2.742, 4.068], [4.149, 1.459, 8.449], [5.17, 8.749, 1.762], [1.153, 0.453, 8.045], [1.622, 4.182, 0.655], [9.534, 10.096, 9.722], [10.01, 5.964, 4.727], [2.7, 1.1, 0.54], [7.174, 5.743, 6.201], [0.852, 4.758, 7.91], [8.908, 5.331, 1.104], [3.143, 6.138, 9.112], [3.94, 6.441, 5.906], [0.649, 7.769, 9.603], [5.873, 2.41, 0.372]], "B": [[2.737, 9.798, 2.554], [9.367, 2.491, 8.377], [2.586, 1.437, 3.8], [3.103, 3.955, 6.372], [6.17, 8.228, 5.788], [6.606, 4.134, 2.309], [1.335, 7.956, 3.148], [7.069, 1.745, 7.727], [5.384, 3.373, 5.975], [8.593, 1.011, 5.828], [7.422, 9.405, 2.938], [9.06, 8.13, 1.579], [8.745, 8.882, 6.282], [7.669, 5.957, 8.788], [2.976, 0.657, 6.105], [9.734, 6.683, 7.299], [0.188, 1.754, 1.353], [4.238, 8.674, 4.343], [6.967, 10.267, 0.028], [5.681, 5.039, 9.53], [2.744, 7.907, 1.048]], "O": [[0.028, 5.713, 6.446], [0.536, 9.315, 8.797], [8.282, 6.196, 7.551], [3.33, 0.827, 4.759], [8.733, 6.887, 2.003], [6.314, 5.843, 8.598], [1.68, 0.581, 6.424], [6.28, 4.318, 6.299], [5.889, 5.264, 2.654], [0.232, 4.462, 4.058], [5.477, 2.584, 4.924], [9.639, 7.992, 6.73], [4.253, 1.833, 0.011], [3.378, 4.86, 5.285], [1.38, 2.375, 0.896], [3.543, 7.598, 4.65], [6.504, 8.335, 2.894], [2.817, 4.444, 1.931], [8.607, 9.245, 2.274], [5.858, 9.606, 0.47], [8.016, 2.578, 8.219], [0.535, 7.291, 4.001], [4.207, 3.275, 6.88], [2.791, 9.49, 1.12], [1.816, 7.376, 1.99], [0.174, 4.908, 1.048], [1.683, 9.293, 3.322], [5.768, 6.91, 5.913], [9.777, 2.163, 2.454], [0.195, 6.516, 8.501], [4.114, 9.365, 3.132], [8.216, 6.073, 4.817], [7.328, 1.097, 6.5], [3.351, 6.554, 7.483], [7.854, 9.739, 9.496], [10.173, 0.651, 0.72], [9.905, 1.197, 8.446], [10.078, 3.587, 8.526], [6.24, 3.936, 9.999], [6.061, 2.891, 2.121], [8.265, 5.875, 9.938], [7.956, 4.269, 2.148], [5.916, 1.619, 8.422], [1.715, 2.416, 4.055], [7.383, 8.601, 6.181], [5.295, 9.125, 5.182], [4.1, 7.468, 1.331], [1.891, 3.792, 6.848], [9.154, 2.045, 5.184], [7.192, 1.227, 0.529], [2.347, 7.483, 10.028], [4.041, 0.545, 6.936], [4.488, 5.492, 10.0], [2.786, 0.936, 2.499], [2.042, 4.776, 9.343], [9.807, 8.358, 0.461], [9.188, 10.106, 5.868], [2.481, 0.955, 9.071], [7.095, 0.269, 3.488]], "Zn": [[4.276, 5.556, 1.674], [7.813, 1.756, 2.371], [7.251, 6.51, 3.226], [2.168, 4.475, 3.7], [5.744, 0.771, 5.024]]}}, "structure_relaxed_by_dft": {"cubic_cell_side_angstrom": 10.362, "positions_angstrom": {"Al": [[10.299, 2.789, 4.073], [4.195, 1.233, 8.628], [5.189, 8.764, 1.797], [1.157, 0.42, 8.116], [1.614, 4.183, 0.607], [9.598, 10.098, 9.814], [10.015, 6.021, 4.746], [2.675, 1.049, 0.602], [7.186, 5.802, 6.223], [0.894, 4.773, 7.873], [8.919, 5.342, 1.088], [3.143, 6.174, 9.126], [3.895, 6.554, 5.909], [0.651, 7.767, 9.651], [5.894, 2.338, 0.377]], "B": [[2.75, 9.838, 2.599], [9.413, 2.482, 8.42], [2.554, 1.475, 3.831], [3.168, 4.084, 6.269], [6.179, 8.285, 5.844], [6.631, 4.13, 2.298], [1.336, 7.993, 3.199], [7.082, 1.711, 7.813], [5.473, 3.451, 5.784], [8.597, 1.037, 5.855], [7.458, 9.409, 2.976], [9.096, 8.127, 1.6], [8.755, 8.925, 6.363], [7.679, 5.886, 8.776], [2.958, 0.725, 6.159], [9.77, 6.709, 7.336], [0.201, 1.744, 1.374], [4.266, 8.796, 4.385], [7.011, 10.232, 0.045], [5.66, 4.982, 9.471], [2.743, 7.916, 1.095]], "O": [[0.048, 5.761, 6.455], [0.541, 9.317, 8.853], [8.332, 6.196, 7.575], [3.285, 0.863, 4.804], [8.762, 6.878, 2.004], [6.353, 5.651, 8.457], [1.668, 0.611, 6.502], [6.512, 4.275, 6.036], [5.895, 5.254, 2.639], [0.174, 4.515, 4.046], [5.461, 2.589, 4.771], [9.655, 8.037, 6.804], [4.28, 1.689, 0.089], [3.317, 5.032, 5.179], [1.378, 2.378, 0.874], [3.526, 7.761, 4.71], [6.521, 8.348, 2.927], [2.799, 4.483, 1.876], [8.641, 9.235, 2.304], [5.905, 9.546, 0.468], [8.042, 2.507, 8.343], [0.523, 7.337, 4.041], [4.343, 3.512, 6.69], [2.795, 9.506, 1.165], [1.804, 7.397, 2.038], [0.139, 4.88, 0.946], [1.71, 9.322, 3.375], [5.751, 6.963, 5.941], [9.804, 2.184, 2.453], [0.201, 6.517, 8.542], [4.161, 9.459, 3.152], [8.237, 6.214, 4.854], [7.325, 1.152, 6.536], [3.319, 6.615, 7.498], [7.922, 9.742, 9.543], [10.264, 0.592, 0.792], [9.982, 1.205, 8.57], [10.107, 3.601, 8.412], [6.12, 3.861, 9.993], [6.116, 2.875, 2.092], [8.167, 5.861, 9.986], [7.982, 4.289, 2.146], [5.939, 1.521, 8.531], [1.687, 2.469, 4.056], [7.388, 8.631, 6.276], [5.333, 9.218, 5.231], [4.101, 7.487, 1.401], [1.989, 3.864, 6.823], [9.158, 2.05, 5.175], [7.212, 1.157, 0.574], [2.348, 7.482, 10.1], [4.041, 0.647, 6.983], [4.553, 5.609, 9.97], [2.753, 0.947, 2.534], [2.07, 4.78, 9.34], [9.848, 8.359, 0.482], [9.183, 10.16, 5.948], [2.502, 0.834, 9.165], [7.152, 0.248, 3.528]], "Zn": [[4.305, 5.55, 1.625], [7.843, 1.733, 2.4], [7.258, 6.5, 3.237], [2.108, 4.57, 3.638], [5.792, 0.811, 5.04]]}}, "run_times": ["melt and quench on the learned potential PET-MAD-S 1.6 (with VASP's single points, to correct its pressure), 6 runs (100 atoms): 5,020 to 5,457 s each on 4 vCPUs (Intel Xeon).", "r²SCAN+rVV10 relaxation in VASP, 6 runs (100 atoms): 529 to 2,251 s each on 16 vCPUs (AMD EPYC).", "r²SCAN response to a field in VASP, 4 runs (100 atoms): 1,202 to 1,874 s each on 16 vCPUs (AMD EPYC).", "r²SCAN+rVV10 force constants in VASP, 4 runs (100 atoms): 728 to 1,539 s each on 16 vCPUs (AMD EPYC, Intel Xeon).", "r²SCAN+rVV10 elastic constants in VASP, 6 runs (100 atoms): 1,162 to 1,714 s each on 16 vCPUs (AMD EPYC, Intel Xeon).", "HSE06 levels in VASP, 4 runs (100 atoms): 119 to 166 s each on 16 vCPUs (AMD EPYC).", "r²SCAN optical spectrum in VASP, 4 runs (100 atoms): 391 to 638 s each on 16 vCPUs (AMD EPYC, Intel Xeon)."]}